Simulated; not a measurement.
{"material": "amorphous Al₀.₉Ta₀.₁O₁.₁₆N₀.₂₉ on monolayer WS₂", "family": "amorphous insulators on monolayer channels", "design": {"channel": "WS2", "host": "Al", "guest": "Ta", "share": 0.1, "nitrogen": 0.2}, "what": "one periodic stack of amorphous Al₀.₉Ta₀.₁O₁.₁₆N₀.₂₉ and monolayer WS₂, with two interfaces", "formula": "Al51Ta6W12H8N17O70S24", "method": "A stack is periodic, with one perfect trigonal prismatic sheet of 12 formula units between the two faces of a film of the insulator. The film was melted and quenched alone by the learned potential PET-MAD, with every mass set to 25 u, and four hydrogens on each face, which extra anions balance (two H₂O in an oxide). Restraints kept it within 21 Å, the anions apart, and each hydrogen on an anion near its face. That potential, with D3's dispersion, laid the sheet on the film and set the stack's height. Then r²SCAN+rVV10 relaxed its atoms for up to about eight steps at Γ, and r²SCAN at one other k-point lined up the sheet and the film's middle by the potentials at their atoms. The insulator's edges are medians over 6 cells of the glass alone, which PET-MAD quenched and r²SCAN relaxed. They are from PBE0 with 1/ε∞ of exact exchange, in one snapshot of PET-MAD's zero-point and 300 K vibrations. The sheet is cut from the 2H crystal, as r²SCAN+rVV10 relaxes that. Its edges are the free sheet's in HSE06, each moved as spin–orbit coupling moves r²SCAN's. The code is our DFT code, but for the crystal, the spin–orbit shifts and the glass's ε∞, which are VASP's.", "check_against_measurements": {"summary": "This method failed its check, against 20 barriers for holes by photoemission on MoS₂ and WS₂ of one or more layers. A change of insulator was 1.31 eV off (root mean square), where 0.5 was allowed and predicting no change gives 1.28. The values were 1.0 eV off, and the worst, one each of TiO₂ and ZnO, 2.5 eV. Three changes of channel on silica were 0.95 eV off, against 0.57. Six conduction edges by internal photoemission were from 0.4 eV too low to 1.4 eV too high. These figures are from before hydrogen was tethered to the anions in the melt. The channel's gap, which the barrier for electrons subtracts, is unchecked, as are the density, the permittivity and the bonds.", "properties": {}}, "caveats": ["The barriers rest on the dipoles of the film's faces, which the potential and the assumed amount of hydrogen set, and the standard errors leave that out. The potential feels no long-range field, and nothing keeps a film unpolarised. So a stack's barriers are for the film's middle, between faces whose own can differ by 2 eV. An insulator that is grown on a sheet may meet it quite differently, and its screening of the sheet's gap isn't included.", "A stack has a gap if r²SCAN gives it over 0.3 eV at its one k-point. The others are averaged in, and the mean is unsound if they are the majority.", "By our own rule, a cell is partly crystallised if its cations' strongest Bragg peak is over half a perfect crystal's. Glassy ones have 0.15 to 0.4 of it, and some lie between.", "The hybrid's gaps of these glasses can miss those of real films by about 2 eV either way. Silica's is 9.9 eV against a measured 8.9 (Afanas'ev and Stesmans, 2000).", "The quick quench leaves defects in some films, such as molecules of water, or silicon with under four anions."], "against_photoemission": "This very pair wasn't compared. In the check's Al₂O₃ on monolayer WS₂, the barrier for holes is 0.32 eV above one group's measured value. Nitrogen moves the valence edge, and this design may miss by another amount.", "this_stack": {"electron_barrier_ev": 1.025, "hole_barrier_ev": 2.737, "r2scan_gap_at_one_k_point_ev": 2.209}, "mean_of_all_stacks": {"electron_barrier_ev": 1.602, "hole_barrier_ev": 2.16, "percent_with_a_gap": 100.0}, "partly_crystallised": false, "strongest_bragg_peak_of_the_cations": 0.289, "closest_pair_across_without_hydrogen": {"atoms": "S–O", "angstrom": 2.87}, "hydrogens_on_no_anion": 0, "oxygens_with_two_or_more_hydrogens": 0, "quench_ps": 14.1, "structure_from_learned_potential": {"lattice_angstrom": [[10.97, 0.0, 0.0], [-5.485, 9.5, 0.0], [0.0, 0.0, 27.223]], "sites_fractional": [["W", 0.1881, 0.6871, 0.0553], ["S", 0.8554, 0.3523, 0.9967], ["S", 0.8544, 0.3535, 0.1115], ["W", 0.3557, 0.0205, 0.0546], ["S", 0.0233, 0.6871, 0.997], ["S", 0.02, 0.6862, 0.1119], ["W", 0.1884, 0.1866, 0.0543], ["S", 0.8555, 0.8543, 0.9969], ["S", 0.8549, 0.8531, 0.1118], ["W", 0.3546, 0.5193, 0.0549], ["S", 0.0205, 0.1851, 0.9978], ["S", 0.0223, 0.1867, 0.1119], ["W", 0.5219, 0.8536, 0.055], ["S", 0.189, 0.5216, 0.9984], ["S", 0.1877, 0.5191, 0.1124], ["W", 0.5214, 0.3529, 0.0538], ["S", 0.1889, 0.0203, 0.9971], ["S", 0.1883, 0.0207, 0.1118], ["W", 0.6889, 0.6872, 0.054], ["S", 0.3536, 0.3536, 0.9968], ["S", 0.3553, 0.3528, 0.1117], ["W", 0.8547, 0.0193, 0.0549], ["S", 0.5202, 0.6862, 0.9979], ["S", 0.5223, 0.6861, 0.1121], ["W", 0.6875, 0.1864, 0.0543], ["S", 0.3551, 0.8529, 0.9977], ["S", 0.3557, 0.8545, 0.1124], ["W", 0.8555, 0.5199, 0.0537], ["S", 0.5213, 0.1859, 0.9966], ["S", 0.522, 0.1881, 0.1117], ["W", 0.0217, 0.853, 0.0544], ["S", 0.6881, 0.52, 0.9962], ["S", 0.6897, 0.521, 0.11], ["W", 0.0211, 0.3528, 0.0548], ["S", 0.6883, 0.0194, 0.9973], ["S", 0.6892, 0.0211, 0.112], ["Al", 0.3369, 0.3769, 0.3855], ["O", 0.4717, 0.8283, 0.4184], ["Al", 0.8469, 0.2045, 0.2561], ["N", 0.4079, 0.9319, 0.3183], ["O", 0.0699, 0.035, 0.5416], ["Al", 0.8015, 0.4604, 0.6983], ["O", 0.7238, 0.2501, 0.8528], ["O", 0.0226, 0.3223, 0.2846], ["O", 0.4854, 0.252, 0.2924], ["O", 0.0358, 0.6884, 0.8016], ["N", 0.4587, 0.3212, 0.7564], ["Al", 0.5729, 0.9875, 0.6262], ["O", 0.9195, 0.1349, 0.2174], ["Al", 0.7433, 0.167, 0.7231], ["O", 0.2288, 0.2287, 0.2503], ["N", 0.8761, 0.3481, 0.7112], ["O", 0.2114, 0.9954, 0.3102], ["Al", 0.7807, 0.9529, 0.8016], ["Ta", 0.2856, 0.061, 0.6244], ["Al", 0.0731, 0.1875, 0.5193], ["Al", 0.017, 0.7738, 0.4115], ["O", 0.2959, 0.558, 0.6501], ["Ta", 0.4707, 0.6953, 0.8231], ["O", 0.8195, 0.1148, 0.7709], ["Al", 0.9974, 0.2125, 0.4083], ["Al", 0.0468, 0.5123, 0.4237], ["N", 0.2657, 0.6374, 0.5525], ["Al", 0.882, 0.4798, 0.5629], ["O", 0.7707, 0.558, 0.7442], ["N", 0.6824, 0.3651, 0.4137], ["Al", 0.0595, 0.1821, 0.2561], ["O", 0.0153, 0.9303, 0.3889], ["Al", 0.4864, 0.6689, 0.6537], ["O", 0.8815, 0.6557, 0.3665], ["O", 0.3658, 0.4916, 0.4376], ["O", 0.8553, 0.0465, 0.3893], ["O", 0.5225, 0.9202, 0.5191], ["O", 0.4486, 0.0847, 0.3952], ["O", 0.2504, 0.32, 0.8298], ["Al", 0.169, 0.4137, 0.8514], ["O", 0.4433, 0.2067, 0.5913], ["O", 0.9659, 0.6056, 0.4453], ["Al", 0.1363, 0.444, 0.3298], ["N", 0.8348, 0.8189, 0.8016], ["O", 0.8685, 0.6096, 0.6514], ["Al", 0.7831, 0.49, 0.4636], ["O", 0.2876, 0.199, 0.3675], ["O", 0.5416, 0.8152, 0.6105], ["Al", 0.3495, 0.6358, 0.4127], ["Al", 0.0365, 0.3688, 0.7434], ["O", 0.9866, 0.0569, 0.3069], ["O", 0.2035, 0.0486, 0.7793], ["N", 0.7673, 0.4523, 0.3036], ["O", 0.0277, 0.5003, 0.3587], ["Al", 0.9189, 0.725, 0.7705], ["O", 0.5033, 0.6571, 0.5185], ["O", 0.1454, 0.3225, 0.3726], ["O", 0.5701, 0.1146, 0.7494], ["Al", 0.0424, 0.7475, 0.6579], ["Al", 0.6162, 0.2881, 0.6116], ["O", 0.8073, 0.7389, 0.5592], ["O", 0.6742, 0.7975, 0.331], ["Al", 0.8731, 0.2272, 0.5951], ["O", 0.8417, 0.0702, 0.8552], ["Al", 0.5409, 0.9487, 0.2753], ["O", 0.6968, 0.5789, 0.474], ["O", 0.0457, 0.8163, 0.717], ["O", 0.6888, 0.113, 0.4537], ["Ta", 0.4954, 0.6294, 0.3139], ["N", 0.1336, 0.2691, 0.7276], ["Al", 0.3882, 0.1173, 0.3345], ["O", 0.3177, 0.8425, 0.7395], ["Al", 0.4969, 0.2068, 0.7198], ["Al", 0.8054, 0.9753, 0.3288], ["Al", 0.5712, 0.189, 0.4401], ["Al", 0.4529, 0.7626, 0.5541], ["Al", 0.0883, 0.202, 0.6667], ["O", 0.9114, 0.1917, 0.5337], ["O", 0.5212, 0.5879, 0.7862], ["Al", 0.9488, 0.5765, 0.3198], ["Al", 0.3836, 0.9035, 0.385], ["N", 0.5177, 0.4919, 0.3556], ["Ta", 0.2611, 0.2403, 0.7719], ["Al", 0.171, 0.6909, 0.5103], ["O", 0.9828, 0.4218, 0.5962], ["Al", 0.8364, 0.2435, 0.4864], ["O", 0.4989, 0.1622, 0.4971], ["O", 0.733, 0.2554, 0.2305], ["O", 0.8189, 0.3862, 0.5069], ["Al", 0.2723, 0.6771, 0.7008], ["O", 0.1574, 0.5546, 0.7416], ["O", 0.46, 0.7488, 0.7065], ["O", 0.7248, 0.0586, 0.2955], ["O", 0.1013, 0.8765, 0.6101], ["Al", 0.6845, 0.7055, 0.5054], ["O", 0.9356, 0.1617, 0.6386], ["Al", 0.6097, 0.9278, 0.4631], ["Al", 0.1709, 0.562, 0.6093], ["N", 0.5504, 0.3715, 0.2093], ["O", 0.7186, 0.4549, 0.5842], ["Al", 0.4063, 0.3357, 0.2493], ["Al", 0.2216, 0.9337, 0.739], ["Ta", 0.6915, 0.4876, 0.3621], ["Al", 0.6069, 0.4831, 0.7804], ["O", 0.6389, 0.0115, 0.6857], ["Al", 0.8541, 0.2298, 0.8276], ["N", 0.6771, 0.1619, 0.5915], ["Ta", 0.0288, 0.8508, 0.5361], ["N", 0.2117, 0.6043, 0.4576], ["O", 0.1942, 0.8646, 0.5089], ["O", 0.7339, 0.8673, 0.4688], ["O", 0.0859, 0.6917, 0.2846], ["Al", 0.9075, 0.9501, 0.4365], ["O", 0.9562, 0.3285, 0.4379], ["Al", 0.725, 0.6884, 0.8469], ["O", 0.1897, 0.8099, 0.3838], ["O", 0.5105, 0.7772, 0.2587], ["Al", 0.7368, 0.6151, 0.6108], ["O", 0.1057, 0.3458, 0.909], ["O", 0.0277, 0.1269, 0.4575], ["N", 0.5957, 0.7241, 0.8773], ["Al", 0.5067, 0.0689, 0.5458], ["O", 0.6292, 0.3234, 0.6755], ["Al", 0.3044, 0.5195, 0.5012], ["Al", 0.2137, 0.8373, 0.313], ["O", 0.2109, 0.3527, 0.5246], ["O", 0.6878, 0.5199, 0.8382], ["O", 0.0057, 0.6472, 0.5447], ["O", 0.5323, 0.0212, 0.2183], ["Al", 0.1137, 0.5863, 0.8026], ["O", 0.5822, 0.8803, 0.7915], ["Al", 0.5089, 0.9213, 0.7366], ["N", 0.321, 0.5933, 0.3455], ["O", 0.4311, 0.5074, 0.2614], ["O", 0.1916, 0.1627, 0.6313], ["O", 0.1571, 0.681, 0.6529], ["N", 0.276, 0.6116, 0.8383], ["Al", 0.1194, 0.056, 0.3442], ["N", 0.3353, 0.0639, 0.6893], ["O", 0.4076, 0.9623, 0.599], ["N", 0.0192, 0.3851, 0.8118], ["Al", 0.6475, 0.343, 0.2558], ["O", 0.9542, 0.831, 0.4693], ["O", 0.5995, 0.6081, 0.6418], ["H", 0.512, 0.971, 0.1877], ["H", 0.65, 0.1612, 0.2159], ["H", 0.4614, 0.7323, 0.2289], ["H", 0.5887, 0.4506, 0.1847], ["H", 0.5898, 0.7446, 0.9132], ["H", 0.0572, 0.3843, 0.9265], ["H", 0.7239, 0.3382, 0.8514], ["H", 0.8748, 0.0612, 0.8869]]}, "structure_after_r2scan": {"lattice_angstrom": [[10.97, 0.0, 0.0], [-5.485, 9.5, 0.0], [0.0, 0.0, 27.223]], "sites_fractional": [["W", 0.2278, 0.7033, 0.0568], ["S", 0.8953, 0.3698, 0.9988], ["S", 0.895, 0.37, 0.1139], ["W", 0.3953, 0.0376, 0.0562], ["S", 0.0623, 0.7039, 0.9987], ["S", 0.0608, 0.7031, 0.1142], ["W", 0.2279, 0.2031, 0.0562], ["S", 0.8949, 0.8707, 0.9989], ["S", 0.8952, 0.8699, 0.1146], ["W", 0.3941, 0.5363, 0.0566], ["S", 0.0604, 0.2014, 0.9994], ["S", 0.0627, 0.2036, 0.1144], ["W", 0.562, 0.871, 0.0568], ["S", 0.2287, 0.5378, 0.9993], ["S", 0.2279, 0.5363, 0.1145], ["W", 0.5613, 0.3702, 0.056], ["S", 0.2281, 0.0365, 0.9987], ["S", 0.2285, 0.037, 0.1141], ["W", 0.7289, 0.7039, 0.0566], ["S", 0.3941, 0.3703, 0.9984], ["S", 0.394, 0.3695, 0.1136], ["W", 0.895, 0.0367, 0.0572], ["S", 0.5613, 0.7037, 0.9998], ["S", 0.5615, 0.7033, 0.1144], ["W", 0.7278, 0.2032, 0.0562], ["S", 0.395, 0.8699, 0.999], ["S", 0.3945, 0.8705, 0.114], ["W", 0.8955, 0.537, 0.056], ["S", 0.5615, 0.2036, 0.9983], ["S", 0.5618, 0.2047, 0.1137], ["W", 0.0616, 0.87, 0.0565], ["S", 0.7286, 0.5375, 0.9984], ["S", 0.7294, 0.537, 0.1133], ["W", 0.062, 0.3695, 0.0565], ["S", 0.7288, 0.0365, 0.9989], ["S", 0.7283, 0.0376, 0.1145], ["Al", 0.3291, 0.3707, 0.3853], ["O", 0.4632, 0.8238, 0.4185], ["Al", 0.8423, 0.2015, 0.2551], ["N", 0.3996, 0.9273, 0.3181], ["O", 0.0603, 0.0304, 0.5421], ["Al", 0.7894, 0.4546, 0.698], ["O", 0.7114, 0.243, 0.8517], ["O", 0.017, 0.3191, 0.2839], ["O", 0.4778, 0.2461, 0.2916], ["O", 0.023, 0.6836, 0.8008], ["N", 0.4463, 0.3144, 0.7563], ["Al", 0.5642, 0.9813, 0.6256], ["O", 0.9149, 0.1318, 0.2165], ["Al", 0.733, 0.1617, 0.7227], ["O", 0.2239, 0.2256, 0.2501], ["N", 0.8646, 0.3426, 0.7103], ["O", 0.2026, 0.9894, 0.3096], ["Al", 0.7686, 0.9484, 0.8009], ["Ta", 0.2759, 0.0554, 0.6235], ["Al", 0.063, 0.1823, 0.5191], ["Al", 0.0113, 0.7716, 0.4112], ["O", 0.2836, 0.5507, 0.6498], ["Ta", 0.4591, 0.6908, 0.8204], ["O", 0.8121, 0.1115, 0.77], ["Al", 0.9891, 0.2091, 0.4082], ["Al", 0.0389, 0.5079, 0.4237], ["N", 0.2565, 0.632, 0.5521], ["Al", 0.8722, 0.4759, 0.5625], ["O", 0.7581, 0.5529, 0.7435], ["N", 0.6741, 0.3617, 0.4132], ["Al", 0.0542, 0.1783, 0.2552], ["O", 0.0083, 0.9272, 0.3885], ["Al", 0.4743, 0.6618, 0.6532], ["O", 0.8759, 0.6548, 0.3667], ["O", 0.3563, 0.4855, 0.4371], ["O", 0.8481, 0.0433, 0.3884], ["O", 0.5142, 0.9165, 0.5189], ["O", 0.4405, 0.0812, 0.3944], ["O", 0.2388, 0.3141, 0.8304], ["Al", 0.1594, 0.411, 0.8511], ["O", 0.4354, 0.1974, 0.5891], ["O", 0.9594, 0.6028, 0.4453], ["Al", 0.129, 0.4403, 0.3294], ["N", 0.8202, 0.8124, 0.8007], ["O", 0.8574, 0.6036, 0.6505], ["Al", 0.7759, 0.4872, 0.463], ["O", 0.2797, 0.1943, 0.3664], ["O", 0.5321, 0.8086, 0.6099], ["Al", 0.3419, 0.6308, 0.4128], ["Al", 0.0254, 0.364, 0.7429], ["O", 0.979, 0.0523, 0.3059], ["O", 0.1918, 0.0431, 0.7787], ["N", 0.7577, 0.4493, 0.3053], ["O", 0.0197, 0.4952, 0.3589], ["Al", 0.906, 0.7201, 0.7698], ["O", 0.4948, 0.6532, 0.5174], ["O", 0.1375, 0.3192, 0.3727], ["O", 0.5585, 0.1089, 0.7479], ["Al", 0.031, 0.7417, 0.6573], ["Al", 0.6068, 0.2826, 0.6112], ["O", 0.7967, 0.7321, 0.558], ["O", 0.6674, 0.7924, 0.3313], ["Al", 0.8644, 0.2226, 0.5949], ["O", 0.8277, 0.0637, 0.8547], ["Al", 0.5337, 0.9476, 0.2748], ["O", 0.6917, 0.5798, 0.4705], ["O", 0.0332, 0.8111, 0.7161], ["O", 0.6805, 0.1089, 0.4529], ["Ta", 0.4862, 0.6262, 0.3132], ["N", 0.1277, 0.2684, 0.727], ["Al", 0.3795, 0.1116, 0.3336], ["O", 0.3061, 0.8382, 0.7387], ["Al", 0.4847, 0.2012, 0.7192], ["Al", 0.7978, 0.9711, 0.3279], ["Al", 0.5627, 0.185, 0.4392], ["Al", 0.4435, 0.7579, 0.5533], ["Al", 0.0879, 0.2056, 0.6653], ["O", 0.901, 0.1862, 0.5331], ["O", 0.5038, 0.5784, 0.7836], ["Al", 0.9405, 0.5719, 0.3206], ["Al", 0.3763, 0.9, 0.3847], ["N", 0.5082, 0.4876, 0.3551], ["Ta", 0.2497, 0.2354, 0.7725], ["Al", 0.1622, 0.6865, 0.5099], ["O", 0.9727, 0.4173, 0.5952], ["Al", 0.8265, 0.2391, 0.4861], ["O", 0.4913, 0.1573, 0.4964], ["O", 0.7322, 0.2587, 0.2303], ["O", 0.8097, 0.3826, 0.5064], ["Al", 0.2606, 0.6718, 0.7001], ["O", 0.1444, 0.5504, 0.7409], ["O", 0.4479, 0.7437, 0.7056], ["O", 0.7184, 0.0551, 0.2943], ["O", 0.0909, 0.8727, 0.6103], ["Al", 0.6752, 0.7015, 0.5041], ["O", 0.9343, 0.1612, 0.637], ["Al", 0.6014, 0.9243, 0.463], ["Al", 0.1604, 0.5563, 0.6087], ["N", 0.5504, 0.3783, 0.2104], ["O", 0.7074, 0.4491, 0.5832], ["Al", 0.4015, 0.3344, 0.2491], ["Al", 0.2087, 0.928, 0.7385], ["Ta", 0.6842, 0.488, 0.3632], ["Al", 0.5938, 0.4786, 0.7798], ["O", 0.6302, 0.006, 0.6851], ["Al", 0.8437, 0.2246, 0.8272], ["N", 0.6683, 0.1569, 0.5914], ["Ta", 0.0193, 0.8462, 0.5355], ["N", 0.2039, 0.5994, 0.4576], ["O", 0.1868, 0.8617, 0.51], ["O", 0.7264, 0.8644, 0.4683], ["O", 0.0771, 0.6857, 0.2848], ["Al", 0.8996, 0.9466, 0.4356], ["O", 0.9478, 0.3246, 0.4381], ["Al", 0.7134, 0.6838, 0.8469], ["O", 0.1827, 0.8069, 0.3838], ["O", 0.5032, 0.7758, 0.2587], ["Al", 0.7256, 0.609, 0.61], ["O", 0.0991, 0.355, 0.9097], ["O", 0.0187, 0.1225, 0.4573], ["N", 0.5819, 0.7186, 0.8755], ["Al", 0.4963, 0.0659, 0.546], ["O", 0.6164, 0.3188, 0.6748], ["Al", 0.2937, 0.5143, 0.5009], ["Al", 0.206, 0.832, 0.3124], ["O", 0.2004, 0.3477, 0.5246], ["O", 0.6745, 0.5151, 0.8376], ["O", 0.9958, 0.6433, 0.5442], ["O", 0.5309, 0.0236, 0.2185], ["Al", 0.1019, 0.5819, 0.8021], ["O", 0.5731, 0.8771, 0.7895], ["Al", 0.4974, 0.9163, 0.7354], ["N", 0.3132, 0.5893, 0.3454], ["O", 0.4201, 0.5043, 0.2611], ["O", 0.1915, 0.1662, 0.6299], ["O", 0.1461, 0.6759, 0.652], ["N", 0.2669, 0.6086, 0.8362], ["Al", 0.1118, 0.0515, 0.3433], ["N", 0.3233, 0.0581, 0.6885], ["O", 0.3984, 0.9553, 0.5992], ["N", 0.0088, 0.3808, 0.8114], ["Al", 0.6419, 0.3415, 0.2564], ["O", 0.9475, 0.8282, 0.4689], ["O", 0.5875, 0.601, 0.6408], ["H", 0.4611, 0.9796, 0.1932], ["H", 0.6512, 0.1687, 0.2145], ["H", 0.4761, 0.7391, 0.2259], ["H", 0.5899, 0.4615, 0.1877], ["H", 0.5579, 0.7097, 0.9119], ["H", 0.0464, 0.3924, 0.9253], ["H", 0.7096, 0.3299, 0.8517], ["H", 0.831, 0.0449, 0.8889]]}, "definitions": "The barrier for holes is the channel's valence edge less the insulator's, and that for electrons is the insulator's conduction edge less the channel's. By our own rule, the glass's valence edge passes over one filled level for every 20 anions, which in oxides usually puts it 0.2 to 0.7 eV under the highest, and with nitrogen can put it further. Its conduction edge passes over up to as many empty levels that are spread over fewer than ten atoms.", "run_times": ["r²SCAN and HSE06 on the channel in our DFT code, 2 runs (3 to 12 atoms): 22 to 28 s each on 16 vCPUs (AMD EPYC, Intel Xeon).", "melt, quench and vibrations of the glass with PET-MAD, 6 runs (123 atoms): 2,243 to 3,190 s each on 4 vCPUs (AMD EPYC).", "r²SCAN relaxation of the glass in our DFT code, 6 runs (123 atoms): 158 to 555 s each on 16 vCPUs (AMD EPYC).", "levels of the glass in our DFT code, once with HSE06 and twice with dielectric-dependent PBE0, 6 runs (123 atoms): 142 to 450 s each on 16 vCPUs (AMD EPYC, Intel Xeon).", "melt and quench of the film with PET-MAD, 16 runs (152 atoms): 901 to 2,633 s each on 4 vCPUs (AMD EPYC, Intel Xeon).", "relaxation of the sheet on the film with PET-MAD and D3, 16 runs (188 atoms): 543 to 1,011 s each on 4 vCPUs (AMD EPYC).", "r²SCAN+rVV10 relaxation of the stack in our DFT code, 16 runs (188 atoms): 51 to 199 s each on 16 vCPUs (AMD EPYC, Intel Xeon)."]}